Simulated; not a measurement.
{"formula": "Cs4Mn3Cl10", "space_group": "I4/mmm", "property": "magnetocrystalline anisotropy and orbital moments", "method": {"name": "r²SCAN with spin–orbit coupling, in the projected form, by second variation", "program": "dft", "known_error": "On insulators with first-row d³ or high-spin d⁵ ions in our tests, it missed the measured anisotropy by up to 0.35 meV per magnetic atom. On eight of those in the DFT code, second variation missed by up to 0.13 meV, which was half of that crystal's measured value, and gave the wrong sign for one with a tiny anisotropy. r²SCAN has no unique form for spins that can tilt. On 60 random magnets with small cells, in the DFT code but with older PAW data and coarser k-meshes, the spin–orbit part in its multicollinear form, which we trust less, differed from the projected form's by a median of 21%, and had the other sign for 6. In the projected form, second variation came within 10% of self-consistent runs for 56 of the 58 of those that had both."}, "notes": ["The anisotropy is for 0 K, and includes the dipolar energy. We haven't tested the orbital moments against measurements.", "The remaining notes are on the crystal's structure and ground state.", "In our tests on five chlorides and bromides, the gap in r²SCAN with a U was up to 1.5 eV too narrow.", "r²SCAN+U+rVV10 can choose the wrong magnetic order, or give one to a crystal that really has none."], "structure": {"cell": {"a": 5.099, "c": 37.121}, "sites": [["Cs", "4e", 0, 0, 0.2987], ["Cs", "4e", 0, 0, 0.4322], ["Mn", "2a", 0, 0, 0], ["Mn", "4e", 0, 0, 0.1381], ["Cl", "4c", 0, 0.5, 0], ["Cl", "4e", 0, 0, 0.0686], ["Cl", "4e", 0, 0, 0.2056], ["Cl", "8g", 0, 0.5, 0.1363]], "relaxed_in": "r²SCAN+U+rVV10 (U = 1.7 eV on Mn)", "starting_structure": "a calculated one from the Alexandria database"}, "values": {"anisotropy_constant_MJ_per_m3": 0.0051, "anisotropy_energy_meV_per_magnetic_atom": 0.0051, "easy_axis": "c", "hard_axis": "[1 −1 0]", "direction_is_clear_of_the_known_error": false, "orbital_moments_μB": {"spins along c": {"Mn1": 0.005, "Mn2": 0.005}, "spins along [110]": {"Mn1": 0.005, "Mn2": 0.005}}}, "ground_state": {"method": "r²SCAN+U+rVV10", "program": "dft", "energy_above_hull_meV_per_atom": 2, "magnetic_order": "antiferromagnetic"}, "notes_on_the_results": {"notes": ["In the calculated order, spins are opposed in all of the Mn1–Mn1 pairs at 5.10 Å and in all of the Mn2–Mn2 pairs at 5.10 Å. An element's sites are numbered as they come in the structure. The real crystal's pattern can be another.", "Spin–orbit coupling is added to the collinear state by second variation. In r²SCAN the spin moments within atomic spheres are Mn1 ±4.43, Mn2 ±4.41, Cl3 ±0.03 μB. This calculation leaves out the U, so its moments and gap differ from the ground state's. Without spin–orbit coupling, and on a rough k-mesh, the gap is about 3.8 eV.", "The easiest direction comes out as c. Spins along [110] cost 0.0051 meV per magnetic atom more, and along [1 −1 0], the hardest, 0.0054. The barrier between the first two is K = 0.0051 MJ/m³. K is less than semilocal functionals usually miss by in an insulator, so which direction is easier isn't settled. The order has less symmetry than the crystal, and this is for the domain whose spins are reversed by the shortest step along [1 −1 1] and kept by that along [111].", "In meV per magnetic atom, the energy along [110] less that along c is made of −0.0023 from spin–orbit coupling in second variation and +0.0074 from the dipolar fields between the atoms (without a sample's shape). Half the change in each element's spin–orbit energy is Cs +0.0012, Mn +0.0002, Cl −0.0036. That splits what two elements cause together equally between them, and would add up to the first part if second order were exact.", "Orbital moments are means over a site's atoms, projected on orthogonalised (Löwdin) atomic orbitals, in second variation, and positive where parallel to the atom's spin.", "The dipolar part is summed over the spin density of the run without spin–orbit coupling. It leaves out each atom's field on itself, taking an atom to be all the points that lie nearest to it.", "In its projected form, r²SCAN sees the spin density only along the direction that is being tested, so a tilt of the spins away from that direction has no exchange field.", "The finest k-mesh has 160 points, with a smearing of 0.05 eV. The directions are compared by their free energies at that smearing. The PAW data and the cutoff, of 528 eV, are the defaults of the DFT code."]}, "run_times": {"this_property": ["r²SCAN single point (34 atoms, 20 k-points, spin-polarised): 17 s on 16 vCPUs (Intel Xeon).", "NumPy and SciPy, dipolar sum over the spin density: 28 s on 16 vCPUs (Intel Xeon).", "r²SCAN single point with force-theorem magnetic anisotropy, continued from the converged state, 2 runs (34 atoms, 20 k-points, spin-polarised): 87 s and 4.2 min (160-point k-mesh for the non-self-consistent bands) on 16 vCPUs (Intel Xeon).", "Together these used 1.7 vCPU-hours."]}}